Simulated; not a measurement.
{"formula": "Sr2GeO4", "space_group": "Pna2_1", "property": "point defect", "of": {"defect": "interstitial Sr"}, "method": {"name": "HSE06 supercell at one k-point, with the atoms held where r²SCAN left them after a search in PBEsol, and corrected for its size", "program": "VASP 6.6.1, with our DFT code for the band gap and the permittivities, and pydefect 0.10.1 for the correction", "known_error": "This sort of defect wasn't checked systematically, but donors' levels deeper than 0.1 eV were 0.3 eV from measured ones on average, and anion vacancies' 0.5 eV."}, "notes": ["Charges from +2 to 0 were calculated, in a supercell of 112 atoms whose images lie 11.5 Å apart. There, at one mean-value k-point, away from Γ, VASP relaxed six defect structures with PBEsol, and then, with r²SCAN, the best at each charge that the defect held. A relaxation stops, often at its first step in the second functional, once it is predicted to gain under 4 meV more in the first or 8 meV in the second, and that gain is counted. One that runs out of steps may have up to 50 meV left. The size correction (after Kumagai and Oba) uses a static permittivity of 12.1 to 13.5 by axis.", "Only its likeliest places were calculated, so a lower one may have been missed. Only the nearest neighbours are listed, so longer bonds may be left out.", "The remaining notes are on the crystal's structure and ground state.", "The gap in r²SCAN is typically 20 to 30% too narrow, by our tests."], "caution": "Some of these results are doubtful; see the notes after them.", "values": {"host_band_gap_eV": 5.47, "stable_charges": null, "transition_levels": [{"charges": "+2/+1", "above_valence_band_eV": null, "below_conduction_band_eV": null}, {"charges": "+1/0", "above_valence_band_eV": null, "below_conduction_band_eV": null}]}, "structure": {"cell": {"a": 14.306, "b": 5.877, "c": 9.936}, "sites": [["Sr", "4a", 0.0442, 0.2237, 0], ["Sr", "4a", 0.1209, 0.203, 0.3672], ["Sr", "4a", 0.1286, 0.728, 0.7721], ["Sr", "4a", 0.2035, 0.7088, 0.142], ["Ge", "4a", 0.0207, 0.2723, 0.6536], ["Ge", "4a", 0.2355, 0.7188, 0.486], ["O", "4a", 0.005, 0.0458, 0.7651], ["O", "4a", 0.0301, 0.4782, 0.2221], ["O", "4a", 0.0433, 0.7865, 0.0051], ["O", "4a", 0.1232, 0.82, 0.5186], ["O", "4a", 0.1364, 0.3313, 0.6134], ["O", "4a", 0.2025, 0.1444, 0.135], ["O", "4a", 0.2038, 0.4652, 0.9305], ["O", "4a", 0.2478, 0.5074, 0.3624]], "relaxed_in": "r²SCAN", "starting_structure": "a calculated one from the Materials Project"}, "ground_state": {"method": "r²SCAN", "program": "our DFT code", "energy_above_hull_meV_per_atom": 0, "magnetic_order": "none"}, "notes_on_the_results": {"notes": ["VASP then ran HSE06 on two of the defect's structures and on the perfect cell, with the atoms held. Those are the states that were stable in r²SCAN or might become so, and the hybrid hasn't tested any other charge. The valence-band top is the perfect cell's highest level, moved by r²SCAN's step from its k-point to the true top, and the gap of 5.5 eV is HSE06's by our DFT code.", "As the Fermi level rises through the gap, the defect's charge seems to go from +2 to +1, then 0. (+2/+1) isn't settled: at a charge of +1, the study in r²SCAN, with self-interaction taken out, traps its electron, and the hybrid binds it less than that study does, and by under 0.6 eV if at all, on a structure from that study. (+1/0) isn't settled: at a charge of +1, the study in r²SCAN, with self-interaction taken out, traps its electron, and the hybrid binds it less than that study does, and by under 0.6 eV if at all, on a structure from that study. It isn't known whether the defect can turn negative.", "Counting from the valence-band top, the study from r²SCAN's energies, in the same gap, has (+2/+1) at 4.15 eV; (+1/0) not settled. That study's energy at a charge of +1 isn't plain r²SCAN's, whose self-interaction tends to spread a carrier. The trapped electron's energy is taken from its orbital, as calculated in the same structure without that carrier. Not all of that study's levels are settled.", "At a charge of +2, it has 6 O at 2.32 to 2.60 Å and 1 Sr at 2.80 Å, and 2 Sr atoms have moved 0.6 to 0.8 Å away from it.", "With self-interaction taken out, the study in r²SCAN traps an electron 1.32 eV from the conduction-band bottom, at a charge of +1. Methods can differ by half an eV or more on such a carrier, even on one structure.", "These further numbers aren't settled. A state at a charge of +1 isn't counted, since a carrier is bound less than in r²SCAN with its self-interaction taken out. If it is counted, then by HSE06's own states, at +2 and +1, (+2/+1) lies 0.53 eV below the conduction-band bottom.", "HSE06 often makes so wide a gap too narrow, by a few tenths of an eV or, in the widest, by over 2 eV, so levels may lie further from one edge or both than is given, and one just inside the true gap may be missed."]}, "run_times": {"this_property": ["Our DFT code, r²SCAN single point (56 atoms, 12 k-points): 36 s on 4 vCPUs (AMD EPYC).", "Our DFT code, HSE06 single point (56 atoms, 8 k-points): 2.8 min on 32 vCPUs (AMD EPYC).", "Our DFT code, r²SCAN single point with band energies (56 atoms, 30 k-points, bands at 4 k-points): 22 s on 16 vCPUs (AMD EPYC).", "Our DFT code, r²SCAN DFPT Γ-point phonons, permittivity and Born charges with their ground state (56 atoms, 12 k-points, further k-points of its own for the field's response): 6.8 min on 16 vCPUs (AMD EPYC).", "pydefect, finite-size charge corrections, 14 runs: 2 to 4 s each on 4 vCPUs, summing to 34 s.", "Its runs, timed or not, include those on the perfect crystal, and the semilocal search for the defect's structures."]}}